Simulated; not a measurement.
{"formula": "VFe4Zn", "space_group": "F-43m", "property": "orbital make-up of the electronic states", "method": {"name": "r²SCAN, with Löwdin's projections of the states", "program": "our DFT code", "known_error": "In our tests on 61 crystals, our DFT code and VASP agreed within 0.05 eV on a centre and 1 point on a share nine times in ten, but another choice of orbitals often changes a share by 10 to 60% of itself, and typically moves a centre by 0.1 eV, or by 0.3 for an early metal's d and 0.7 for a metal's p."}, "notes": ["Our DFT code projects the states on free atoms' orbitals, made orthogonal by Löwdin's method, and our own script averages over energy, so counts and shares are approximate.", "A shell's centre is the mean energy of the middle 80% of its filled states, over all its element's atoms, and its marks are the means around their 10% and 90% points. Its count includes its share of the bonds, so a formally empty shell has one too.", "In our tests against measurement (in arXiv:1505.05245 and arXiv:2007.11150), r²SCAN put the d states of Zn and Cd 1.6 to 3.2 eV too high.", "Energies are from the Fermi level, and states are counted down to −12 eV, or −17 for V 3d and Zn 3d. A shell may have gaps between its marks, so its centre is a mean and needn't be a level. Weight in a distant band can pull a mark far out, and the centre too.", "Densities of states are of both spins, and are converged to about 5%, except beside narrow peaks and in dips. Those at the Fermi level are averaged over about 0.1 eV, so beside a steep edge they take in its tail.", "The rest of the states lies in shells that aren't named, such as most elements' outer s, or in no orbital, as between the atoms. Most metals' empty p shells aren't projected on, so their neighbours' counts and shares take in part of that weight.", "The remaining notes are on the crystal's structure and ground state.", "r²SCAN puts the magnetic metals Cr, Fe and Co too low in energy beside many of their compounds, so one that has been made can seem unstable, most of all where that element is among its competing phases.", "r²SCAN can give a metal moments that are too large, or that the real one lacks, and can choose the wrong order."], "values": {"filled_shells": {"V 3d": {"electrons_per_atom": 3.9, "centre_eV": -2.06, "lower_mark_eV": -4.0, "upper_mark_eV": -0.7}, "Fe 3d": {"electrons_per_atom": 6.8, "centre_eV": -2.64, "lower_mark_eV": -4.6, "upper_mark_eV": -0.9}, "Zn 3d": {"electrons_per_atom": 10.0, "centre_eV": -7.36, "lower_mark_eV": -7.5, "upper_mark_eV": -7.1}}, "states_at_the_fermi_level_per_eV_per_atom": 0.33, "mean_states_per_eV_per_atom_in_ranges_from_the_fermi_level": {"−1.5 to 0 eV": 0.93, "−0.3 to 0 eV": 0.33, "0 to 0.3 eV": 0.48, "0 to 1.5 eV": 0.73}, "shares_at_the_fermi_level_percent": {"Fe 3d": 54, "V 3d": 15, "the rest": 31}, "states_at_the_fermi_level_per_eV_per_atom_of_its_element": {"V 3d": 0.3, "Fe 3d": 0.26, "Zn 3d": 0.009}}, "structure": {"cell": {"a": 6.729}, "sites": [["V", "4a", 0, 0, 0], ["Fe", "16e", 0.6242, 0.6242, 0.6242], ["Zn", "4c", 0.25, 0.25, 0.25]], "relaxed_in": "r²SCAN", "starting_structure": "a calculated one from the Alexandria database"}, "ground_state": {"method": "r²SCAN", "program": "our DFT code", "energy_above_hull_meV_per_atom": 114, "magnetic_order": "ferrimagnetic"}, "notes_on_the_results": {"notes": ["Within 1.5 eV of the Fermi level the density of states, per eV and atom and averaged over about 0.1 eV, is highest (1.59) at the lower end of that range. Within 1.5 eV of the Fermi level it is lowest (0.28) at −0.10 eV."]}, "run_times": {"this_property": ["Our DFT code, r²SCAN single point with density of states (6 atoms, 9×9×9 k-mesh, 17×17×17 k-mesh for the density of states, spin-polarised): 71 s on 4 vCPUs (AMD EPYC)."]}}